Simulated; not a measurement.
{"formula": "Ge5As2Te8", "space_group": "C2/m", "property": "plasma frequency and Fermi velocity", "method": {"name": "r²SCAN+rVV10", "program": "The DFT code and BoltzTraP2 26.3.1", "known_error": "In our tests on 28 metals, its plasma frequencies missed the measured ones by 13% in the median and were mostly too high, most of all in the magnets Fe and FeSn, at 1.7 and 2.6 times the measured."}, "notes": ["BoltzTraP2 interpolated the bands from 9716 irreducible k-points. The sums over the Fermi surface are at 300 K, without spin–orbit coupling. The plasma frequency is Drude's, unscreened. All electrons are taken to have one mean free path λ, which isn't calculated. Correlations that make electrons heavier are left out."], "caution": "Some of these results are doubtful; see the notes after them.", "structure": {"cell": {"a": 13.066, "b": 5.876, "c": 11.746, "beta": 117.02}, "sites": [["Ge", "2a", 0, 0, 0], ["Ge", "4i", 0.2476, 0, 0.8662], ["Ge", "4i", 0.4829, 0, 0.7366], ["As", "4i", 0.2524, 0, 0.3648], ["Te", "2b", 0, 0.5, 0], ["Te", "2d", 0, 0.5, 0.5], ["Te", "4i", 0.0046, 0, 0.251], ["Te", "4i", 0.2512, 0, 0.1268], ["Te", "4i", 0.2413, 0, 0.6215]], "relaxed_in": "r²SCAN+rVV10", "starting_structure": "a calculated one from the Materials Project"}, "values": {"plasma_frequency_eV": 2.83, "rms_fermi_velocity_1e5_m_per_s": 5.27, "resistivity_times_mean_free_path_1e-16_ohm_m2": 37.5, "lowest_plasma_frequency_eV": 2.19, "highest_plasma_frequency_eV": 3.71, "resistivity_times_mean_free_path_along_best_axis_1e-16_ohm_m2": 25.4, "resistivity_times_mean_free_path_along_worst_axis_1e-16_ohm_m2": 52.2}, "ground_state": {"method": "r²SCAN+rVV10", "program": "dft", "energy_above_hull_meV_per_atom": 76, "magnetic_order": "none"}, "notes_on_the_results": {"notes": ["The plasma frequency is 3.71 eV along b, 2.34 at 16° from the normal to the ab plane and 2.19 at 16° from a, with a root mean square of 2.83. On their own k-mesh, these sums have 0.29 states per eV and atom at the Fermi level.", "The resistivity times λ is 25.4 × 10⁻¹⁶ Ω m² along b, 46.5 at 16° from [101] and 52.2 at 9° from [10−1], with a harmonic mean of 37.5.", "These figures aren't quite converged: between the two densest k-meshes that were used, the lowest, the middle and the highest plasma frequency differ by 0.00, 0.05 and 0.17 eV, and their root mean square by 3%.", "The remaining notes are on the crystal's structure and ground state.", "Another structure of this formula, one from the Materials Project in space group P-3m1, whose strongest bonds, judged by their lengths, form layers, lies 38 meV per atom below the crystal."]}, "run_times": {"this_property": ["r²SCAN+rVV10 single point with band energies, 19 runs (15 atoms, 120 k-points): from 24 s (bands at 57 k-points) to 1.9 min (bands at 1,388 k-points) on 16 vCPUs (AMD EPYC), summing to 23 min.", "BoltzTraP2, band interpolation and Boltzmann transport, 4 runs (15 atoms): from 3 s (6 bands, 57 irreducible k-points) to 10 s (7 bands, 1,130 irreducible k-points) on 4 vCPUs (Intel Xeon), summing to 23 s.", "BoltzTraP2, band interpolation and Boltzmann transport, 2 runs (15 atoms): 37 s (6 bands, 3,328 irreducible k-points) and 6.7 min (7 bands, 9,716 irreducible k-points) on 32 vCPUs.", "Together these used 10 vCPU-hours."]}}